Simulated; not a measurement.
{"formula": "YSc2AgN", "space_group": "P4/mmm", "property": "Bader charges", "method": {"name": "r²SCAN, with Bader's analysis of the density", "program": "our DFT code", "known_error": "In our tests on over 100 crystals, our DFT code's and VASP's mean charges of an element differed by 0.01 e in the median, and by about 0.3 e at most, in perchlorates, where our DFT code's match a calculation with all the electrons."}, "notes": ["A Bader charge is not an oxidation state: in a salt it's usually smaller, and in an alloy it also counts how the atoms share the space.", "Our own script averages the atoms' charges, and gives any maximum of the density on a bond between two like atoms of a non-metal or metalloid to those atoms.", "Electrons between the atoms, as in an electride, count as an atom's unless the density has a maximum there."], "caution": "The crystal's structure or ground state is in some doubt; see the notes after the results.", "structure": {"cell": {"a": 4.41, "c": 4.836}, "sites": [["Y", "1a", 0, 0, 0], ["Sc", "2e", 0, 0.5, 0.5], ["Ag", "1c", 0.5, 0.5, 0], ["N", "1b", 0, 0, 0.5]], "relaxed_in": "r²SCAN", "starting_structure": "a calculated one from the Alexandria database"}, "values": {"mean_charges_e": {"Y": 1.61, "Sc": 1.47, "Ag": -2.5, "N": -2.07}, "mean_basin_volumes_Å3": {"Y": 15.9, "Sc": 12.7, "Ag": 37.7, "N": 15.1}}, "ground_state": {"method": "r²SCAN", "program": "our DFT code", "energy_above_hull_meV_per_atom": 70, "magnetic_order": "ferromagnetic"}, "notes_on_the_results": {"notes": ["The remaining notes are on the crystal's structure and ground state.", "DFT often gives a metal weak moments that the real one lacks, so this one's may not be real."]}, "run_times": {"this_property": ["Our DFT code, r²SCAN single point with Bader charges (5 atoms, 896 k-points, spin-polarised): 44 s on 4 vCPUs (AMD EPYC)."]}}